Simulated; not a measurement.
{"formula": "Li2BaThBr8", "space_group": "P2/m", "property": "spin–orbit splittings at the band edges", "method": {"name": "r²SCAN with spin–orbit coupling", "program": "dft", "known_error": "In our tests on 11 semiconductors with no atom heavier than tellurium, r²SCAN's split-off energies were typically 5% under the measured ones (in Carrier and Wei, arXiv:cond-mat/0403409), while its gaps are usually too narrow, and its spin splittings have had only one test against measurement (Sakano et al., arXiv:1205.3005)."}, "notes": ["The bands, and so the gap, were made self-consistent with spin–orbit coupling, with no atom moved.", "The crystal has an inversion, which with time reversal keeps every level twofold, so no band's spins are split.", "Coordinates of k are in the reciprocal axes of the conventional cell.", "The remaining notes are on the crystal's structure and ground state.", "The gap of a halide in r²SCAN+rVV10 is typically 25 to 35% too narrow, by our tests.", "With spin–orbit coupling a gap in r²SCAN+rVV10 is usually too narrow, so it needn't be nearer the real one than the gap without."], "values": {"r²SCAN_gap_without_the_coupling_eV": 3.96, "r²SCAN_gap_with_the_coupling_eV": 3.8, "valence_top_at": "Γ", "conduction_bottom_at": "zone-boundary point k = (0, 0.5, 0)", "valence_spin_splitting_meV": 0, "valence_spin_splitting_coefficient_α_eV_Å": 0, "conduction_spin_splitting_meV": 0, "conduction_spin_splitting_coefficient_α_eV_Å": 0}, "structure": {"cell": {"a": 6.557, "b": 9.389, "c": 6.575, "beta": 95.42}, "sites": [["Li", "2i", 0, 0.1916, 0], ["Ba", "1g", 0.5, 0, 0.5], ["Th", "1h", 0.5, 0.5, 0.5], ["Br", "2m", 0.2174, 0, 0.8567], ["Br", "2n", 0.2496, 0.5, 0.819], ["Br", "4o", 0.2434, 0.2759, 0.3198]], "relaxed_in": "r²SCAN+rVV10", "starting_structure": "a calculated one from the Alexandria database"}, "ground_state": {"method": "r²SCAN+rVV10", "program": "dft", "energy_above_hull_meV_per_atom": 101, "magnetic_order": "none"}, "notes_on_the_results": {"notes": ["Without the coupling, neither edge is a threefold level that lies clear of the other bands, so no split-off energy is given."]}, "run_times": {"this_property": ["r²SCAN single point, 2 runs (12 atoms): 14 s (24 k-points) and 20 s (96 k-points) on 4 vCPUs (Intel Xeon).", "r²SCAN single point with band energies (12 atoms, 24 k-points, bands at 86 k-points): 37 s on 16 vCPUs (Intel Xeon).", "r²SCAN single point with band energies (12 atoms, 24 k-points, bands at 20 k-points): 74 s on 4 vCPUs (Intel Xeon).", "r²SCAN+SOC single point with band energies (12 atoms, 24 k-points, with a search for the band edges over many further k-points): 8 s on 16 vCPUs (AMD EPYC).", "Together these used 19 vCPU-minutes."]}}